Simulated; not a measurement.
{"series": "Core levels of the products of the adsorption of the hydrogen halides on β-Si₃N₄(0001) with 6.0 NH₂ and 6.0 NH per nm²", "what_changes": "the halogen", "about": "These values are gathered from the members' own records, and the series may have further members that aren't given here. A pair of members is compared in the methods that have both. The methods disagree on it if two put it in opposite orders, each by more than any stated margin, and it's otherwise too close to tell if one is within that margin. Signs are counted likewise. A percentage is null where the mean size is within the margin. Agreement between methods doesn't show that they're right.", "quantities": [{"quantity": "shift of the named atom's line from the free molecule's, in eV", "methods_and_checks": ["Plane-wave PAW DFT in VASP 6.6.1, as the difference of total energies with and without a core hole, corrected on a surface for the hole's periodic images. Each functional takes the same structure, which r²SCAN+rVV10 in our DFT code relaxed, mostly from a learned potential's proposal. Each element's binding energies are tied to one measured line, so the functionals' agreement on their size shows little, and it's their changes between members that test them. The runs have a frozen core, and on our test molecules r²SCAN's 2p shifts of Al, Si, P and S were on average 6 to 7% larger than all-electron PySCF's, by up to 0.6 eV, and some metals' were off by as large a share or more. A small shift whose initial- and final-state parts nearly cancel can be off by a larger one. A member with unlike atoms of an element gives the sort that its note names. Unless the quantity names an element, that atom can be of another element from one member to the next, as the one that binds comes first. Outside metals each face has its own zero, its vacuum level, so a change of binding energy between faces includes that of their potentials, and spectra wouldn't show it as it stands. Members can differ in their site and coverage, and their own records have the known errors."], "members": [{"member": "HCl", "note": "2p3/2 of Cl (which has no bond to the surface); counted from free HCl's Cl bonded to H; its sort is unchecked against measurements", "r²SCAN": -6.04, "HSE06": -6.12, "PBEsol": -5.91}, {"member": "HBr", "note": "3d5/2 of Br (which has no bond to the surface); counted from free HBr's Br bonded to H; its sort is unchecked against measurements", "r²SCAN": -6.17, "HSE06": -6.22, "PBEsol": -6.04}, {"member": "HI", "note": "3d5/2 of I (which has no bond to the surface); counted from free HI's I bonded to H; its sort is unchecked against measurements", "r²SCAN": -5.77, "HSE06": -5.8, "PBEsol": -5.63}], "agreement": {"margin": 0.1, "all methods": {"on_each_member's_sign": {"agree": 3, "disagree": 0}, "on_each_pair's_order": {"agree": 2, "disagree": 0, "too_close_to_tell": 1}}, "HSE06 against r²SCAN": {"on_each_member's_sign": {"agree": 3, "disagree": 0}, "on_each_pair's_order": {"agree": 2, "disagree": 0, "too_close_to_tell": 1}, "mean_difference": -0.0533, "mean_absolute_difference_as_percent_of_the_mean_size": 0.9, "mean_absolute_difference_in_changes_between_members_as_percent_of_their_mean_size": 12.5}, "PBEsol against r²SCAN": {"on_each_member's_sign": {"agree": 3, "disagree": 0}, "on_each_pair's_order": {"agree": 3, "disagree": 0}, "mean_difference": 0.133, "mean_absolute_difference_as_percent_of_the_mean_size": 2.2, "mean_absolute_difference_in_changes_between_members_as_percent_of_their_mean_size": 2.5}}}, {"quantity": "shift from the substrate's own line, of a surface atom that the species has changed, in eV", "methods_and_checks": ["Plane-wave PAW DFT in VASP 6.6.1, as the difference of total energies with and without a core hole, corrected on a surface for the hole's periodic images. Each functional takes the same structure, which r²SCAN+rVV10 in our DFT code relaxed, mostly from a learned potential's proposal. Each element's binding energies are tied to one measured line, so the functionals' agreement on their size shows little, and it's their changes between members that test them. The runs have a frozen core, and on our test molecules r²SCAN's 2p shifts of Al, Si, P and S were on average 6 to 7% larger than all-electron PySCF's, by up to 0.6 eV, and some metals' were off by as large a share or more. A small shift whose initial- and final-state parts nearly cancel can be off by a larger one. A member with unlike atoms of an element gives the sort that its note names. Unless the quantity names an element, that atom can be of another element from one member to the next, as the one that binds comes first. Outside metals each face has its own zero, its vacuum level, so a change of binding energy between faces includes that of their potentials, and spectra wouldn't show it as it stands. Members can differ in their site and coverage, and their own records have the known errors."], "members": [{"member": "HCl", "note": "1s of surface N bonded to 3 H and Si; its sort is unchecked against measurements", "r²SCAN": 4.25, "HSE06": 4.27, "PBEsol": 3.99}, {"member": "HBr", "note": "1s of surface N bonded to 3 H and Si; its sort is unchecked against measurements", "r²SCAN": 3.54, "HSE06": 3.57, "PBEsol": 3.31}, {"member": "HI", "note": "1s of surface N bonded to 3 H and Si; its sort is unchecked against measurements", "r²SCAN": 3.58, "HSE06": 3.62, "PBEsol": 3.34}], "agreement": {"margin": 0.1, "all methods": {"on_each_member's_sign": {"agree": 3, "disagree": 0}, "on_each_pair's_order": {"agree": 2, "disagree": 0, "too_close_to_tell": 1}}, "HSE06 against r²SCAN": {"on_each_member's_sign": {"agree": 3, "disagree": 0}, "on_each_pair's_order": {"agree": 2, "disagree": 0, "too_close_to_tell": 1}, "mean_difference": 0.03, "mean_absolute_difference_as_percent_of_the_mean_size": 0.8, "mean_absolute_difference_in_changes_between_members_as_percent_of_their_mean_size": 2.8}, "PBEsol against r²SCAN": {"on_each_member's_sign": {"agree": 3, "disagree": 0}, "on_each_pair's_order": {"agree": 2, "disagree": 0, "too_close_to_tell": 1}, "mean_difference": -0.243, "mean_absolute_difference_as_percent_of_the_mean_size": 6.4, "mean_absolute_difference_in_changes_between_members_as_percent_of_their_mean_size": 4.2}}}]}